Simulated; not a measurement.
{"series": "Permittivity and gap: perovskite CaHfO₃, as a (110) film under biaxial strain", "what_changes": "the strain", "about": "These values are gathered from the members' own records, and the series may have further members that aren't given here. A pair of members is compared in the methods that have both. The methods disagree on it if two put it in opposite orders, each by more than any stated margin, and it's otherwise too close to tell if one is within that margin. Signs are counted likewise. A percentage is null where the mean size is within the margin. Agreement between methods doesn't show that they're right.", "quantities": [{"quantity": "1000 over the static permittivity normal to the film", "methods_and_checks": ["DFT in VASP at 0 K, in small ordered cells, from structures that the learned potential PET-MAD proposed. Each functional has its own relaxations. A ferroelectric cell's permittivity is that of one frozen domain. So a dopant or strain that makes it more polar can lower it here, and yet raise it at room temperature, by bringing the Curie point nearer. No such permittivity has a check against measurements. Of the checks against measurements that bear on such cells, r²SCAN+rVV10 passed 2 and missed 1, as the members' records say."], "members": [{"member": "−2%", "r²SCAN+rVV10": 42.6, "PBEsol": 39.3, "LDA": 41.9}, {"member": "0%", "r²SCAN+rVV10": 31.8, "PBEsol": 27.1, "LDA": 28.6}, {"member": "+2%", "r²SCAN+rVV10": 41.5, "PBEsol": 37.7, "LDA": 40.0}], "agreement": {"margin": 0.5, "all methods": {"on_each_member's_sign": {"agree": 3, "disagree": 0}, "on_each_pair's_order": {"agree": 3, "disagree": 0}}, "PBEsol against r²SCAN+rVV10": {"on_each_member's_sign": {"agree": 3, "disagree": 0}, "on_each_pair's_order": {"agree": 3, "disagree": 0}, "mean_difference": -3.93, "mean_absolute_difference_as_percent_of_the_mean_size": 10.2, "mean_absolute_difference_in_changes_between_members_as_percent_of_their_mean_size": 13.0}, "LDA against r²SCAN+rVV10": {"on_each_member's_sign": {"agree": 3, "disagree": 0}, "on_each_pair's_order": {"agree": 3, "disagree": 0}, "mean_difference": -1.8, "mean_absolute_difference_as_percent_of_the_mean_size": 4.7, "mean_absolute_difference_in_changes_between_members_as_percent_of_their_mean_size": 23.1}}}, {"quantity": "1000 over the mean static permittivity", "methods_and_checks": ["DFT in VASP at 0 K, in small ordered cells, from structures that the learned potential PET-MAD proposed. Each functional has its own relaxations. A ferroelectric cell's permittivity is that of one frozen domain. So a dopant or strain that makes it more polar can lower it here, and yet raise it at room temperature, by bringing the Curie point nearer. No such permittivity has a check against measurements. Of the checks against measurements that bear on such cells, r²SCAN+rVV10 passed 2 and missed 1, as the members' records say."], "members": [{"member": "−2%", "r²SCAN+rVV10": 41.6, "PBEsol": 37.7, "LDA": 39.7}, {"member": "0%", "r²SCAN+rVV10": 35.1, "PBEsol": 30.7, "LDA": 32.6}, {"member": "+2%", "r²SCAN+rVV10": 31.1, "PBEsol": 26.7, "LDA": 28.4}], "agreement": {"margin": 0.5, "all methods": {"on_each_member's_sign": {"agree": 3, "disagree": 0}, "on_each_pair's_order": {"agree": 3, "disagree": 0}}, "PBEsol against r²SCAN+rVV10": {"on_each_member's_sign": {"agree": 3, "disagree": 0}, "on_each_pair's_order": {"agree": 3, "disagree": 0}, "mean_difference": -4.23, "mean_absolute_difference_as_percent_of_the_mean_size": 11.8, "mean_absolute_difference_in_changes_between_members_as_percent_of_their_mean_size": 4.8}, "LDA against r²SCAN+rVV10": {"on_each_member's_sign": {"agree": 3, "disagree": 0}, "on_each_pair's_order": {"agree": 3, "disagree": 0}, "mean_difference": -2.37, "mean_absolute_difference_as_percent_of_the_mean_size": 6.6, "mean_absolute_difference_in_changes_between_members_as_percent_of_their_mean_size": 7.6}}}, {"quantity": "the permittivity between fields of ±1 MV/cm normal to the film", "methods_and_checks": ["DFT in VASP at 0 K, in small ordered cells, from structures that the learned potential PET-MAD proposed. Each functional has its own relaxations. For such cells it has no check against measurements."], "members": [{"member": "−2%", "r²SCAN+rVV10": 23.4, "PBEsol": 25.4, "LDA": 23.9}, {"member": "0%", "r²SCAN+rVV10": 31.3, "PBEsol": 36.9, "LDA": 34.9}, {"member": "+2%", "r²SCAN+rVV10": 24.0, "PBEsol": 26.5, "LDA": 25.0}], "agreement": {"margin": 0.9, "all methods": {"on_each_member's_sign": {"agree": 3, "disagree": 0}, "on_each_pair's_order": {"agree": 2, "disagree": 0, "too_close_to_tell": 1}}, "PBEsol against r²SCAN+rVV10": {"on_each_member's_sign": {"agree": 3, "disagree": 0}, "on_each_pair's_order": {"agree": 2, "disagree": 0, "too_close_to_tell": 1}, "mean_difference": 3.37, "mean_absolute_difference_as_percent_of_the_mean_size": 12.8, "mean_absolute_difference_in_changes_between_members_as_percent_of_their_mean_size": 45.6}, "LDA against r²SCAN+rVV10": {"on_each_member's_sign": {"agree": 3, "disagree": 0}, "on_each_pair's_order": {"agree": 2, "disagree": 0, "too_close_to_tell": 1}, "mean_difference": 1.7, "mean_absolute_difference_as_percent_of_the_mean_size": 6.5, "mean_absolute_difference_in_changes_between_members_as_percent_of_their_mean_size": 39.2}}}, {"quantity": "the gap, in eV", "methods_and_checks": ["DFT in VASP at 0 K, in small ordered cells, from structures that the learned potential PET-MAD proposed. Each functional has its own relaxations, but for the hybrids and any G₀W₀, which are on the r²SCAN+rVV10 structures. Of the checks against measurements that bear on such cells, HSE06 passed 1 and missed none, as the members' records say."], "members": [{"member": "−2%", "r²SCAN+rVV10": 5.03, "PBEsol": 4.42, "LDA": 4.38, "HSE06": 6.15, "dielectric-dependent hybrid": 6.67}, {"member": "0%", "r²SCAN+rVV10": 4.99, "PBEsol": 4.39, "LDA": 4.36, "HSE06": 6.11, "dielectric-dependent hybrid": 6.63}, {"member": "+2%", "r²SCAN+rVV10": 5.1, "PBEsol": 4.5, "LDA": 4.48, "HSE06": 6.21, "dielectric-dependent hybrid": 6.73}], "agreement": {"margin": 0.02, "all methods": {"on_each_member's_sign": {"agree": 3, "disagree": 0}, "on_each_pair's_order": {"agree": 2, "disagree": 0, "too_close_to_tell": 1}}, "PBEsol against r²SCAN+rVV10": {"on_each_member's_sign": {"agree": 3, "disagree": 0}, "on_each_pair's_order": {"agree": 3, "disagree": 0}, "mean_difference": -0.603, "mean_absolute_difference_as_percent_of_the_mean_size": 12.0, "mean_absolute_difference_in_changes_between_members_as_percent_of_their_mean_size": 9.1}, "LDA against r²SCAN+rVV10": {"on_each_member's_sign": {"agree": 3, "disagree": 0}, "on_each_pair's_order": {"agree": 2, "disagree": 0, "too_close_to_tell": 1}, "mean_difference": -0.633, "mean_absolute_difference_as_percent_of_the_mean_size": 12.6, "mean_absolute_difference_in_changes_between_members_as_percent_of_their_mean_size": 27.3}, "HSE06 against r²SCAN+rVV10": {"on_each_member's_sign": {"agree": 3, "disagree": 0}, "on_each_pair's_order": {"agree": 3, "disagree": 0}, "mean_difference": 1.12, "mean_absolute_difference_as_percent_of_the_mean_size": 22.2, "mean_absolute_difference_in_changes_between_members_as_percent_of_their_mean_size": 9.1}, "dielectric-dependent hybrid against r²SCAN+rVV10": {"on_each_member's_sign": {"agree": 3, "disagree": 0}, "on_each_pair's_order": {"agree": 3, "disagree": 0}, "mean_difference": 1.64, "mean_absolute_difference_as_percent_of_the_mean_size": 32.5, "mean_absolute_difference_in_changes_between_members_as_percent_of_their_mean_size": 9.1}}}]}